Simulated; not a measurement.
{"formula": "NaPaCl5", "space_group": "C2/c", "property": "band gap", "method": {"name": "HSE06, without phonons or spin–orbit coupling", "program": "dft", "known_error": "We have no test on such magnets, and in our tests on four magnetic dioxides of actinides HSE06 missed the measured gap by 0.3 eV on average."}, "notes": ["Spin–orbit coupling, which is left out, splits a partly filled f shell, and may change this gap markedly.", "Coordinates of k are in the reciprocal axes of the conventional cell.", "The remaining notes are on the crystal's structure and ground state.", "Few compounds of Pa have been made, so a missing competing phase is likelier than usual.", "A partly filled 5f shell has several states in r²SCAN, and a calculation can end in one that is up to 0.1 eV per atom above the lowest, with another gap and another ranking of the magnetic orders.", "r²SCAN puts the filled 5f levels of protactinium too high and the empty ones too low, so the real gap may be much wider than r²SCAN's, as it was by 1.5 to 2 eV in our tests of three dioxides.", "r²SCAN+rVV10 can choose the wrong magnetic order, or give one to a crystal that really has none."], "caution": "The crystal's structure or ground state is in some doubt; see the notes after the results.", "values": {"band_gap_eV": 3.32, "gap_type": "direct", "valence_top_at": "zone-boundary point k = (0.5, 0.5, 0)", "conduction_bottom_at": "zone-boundary point k = (0.5, 0.5, 0)", "least_direct_gap_eV": 3.32, "band_gap_with_spin_orbit_eV": null}, "structure": {"cell": {"a": 11.465, "b": 8.058, "c": 10.402, "beta": 116.22}, "sites": [["Na", "4e", 0, 0.4808, 0.25], ["Pa", "4a", 0, 0, 0], ["Cl", "4e", 0, 0.1129, 0.25], ["Cl", "8f", 0.0729, 0.2998, 0.9731], ["Cl", "8f", 0.2397, 0.0935, 0.6446]], "relaxed_in": "r²SCAN+rVV10", "starting_structure": "a calculated one from the Alexandria database"}, "ground_state": {"method": "r²SCAN+rVV10", "program": "dft", "energy_above_hull_meV_per_atom": 72, "band_gap_eV": 1.16, "band_gap_with_spin_orbit_eV": 0.88, "magnetic_order": "antiferromagnetic", "kind_of_order_is_decided_in_this_method": false}, "notes_on_the_results": {"notes": ["The valence bands are as high at the zone-boundary point k = (0.5, 0.5, −0.5), to within 0.01 eV.", "HSE06 with spin–orbit coupling isn't set up here for magnets. The change that the coupling makes in r²SCAN+rVV10 would leave a gap of 3.05 eV, but what it does to this partly filled shell there needn't hold in HSE06.", "The remaining notes are on the crystal's structure and ground state.", "The ground state's moments on protactinium are the spins alone, without the orbital moments that spin–orbit coupling brings. The real moments on protactinium, and their order, may be quite different, or they may vanish.", "The magnetic order is undecided, since the lowest states are too close to rank with confidence.", "The gap depends on the order: in r²SCAN+rVV10 and on the same k-points, another state, with a net moment of 1.0 μB per formula unit, has a gap that is 0.12 eV narrower."]}, "run_times": {"this_property": ["HSE06 single point with band energies, 2 runs (14 atoms, 18 k-points, spin-polarised): 6.9 min (bands at 5 k-points) and 9.1 min (bands at 7 k-points) on 16 vCPUs (Intel Xeon).", "PBEsol+U single point, 2 runs (14 atoms, 9 k-points, spin-polarised): 29 to 53 s each on 4 vCPUs (Intel Xeon).", "PBEsol+U search for the lowest filling of the orbitals (14 atoms, 9 k-points, spin-polarised, light settings): 84 s on 4 vCPUs (Intel Xeon).", "Together these used 4.5 vCPU-hours."]}}